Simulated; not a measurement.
{"formula": "BaHfSi3O9", "space_group": "P-6c2", "property": "barrier to an ion's migration", "of": {"ion": "Ba", "charge": 2, "mechanism": "vacancy", "path": "the easiest"}, "method": {"name": "r²SCAN in a supercell, on paths from nudged elastic bands in the learned potential PET-MAD", "program": "The DFT code, with UPET 0.3.1 and ASE 3.30 for the paths", "known_error": "For doubly charged ions in crystals without moments we have compared only four barriers with measurements, which plain r²SCAN missed by 0.1 to 0.3 eV, three of them too low."}, "notes": ["The barrier is the least energy, above the lowest form of one isolated vacancy, at which the hops that were found join into an endless path. The energy to make the vacancy, its binding to other defects, and zero-point motion are left out.", "The supercell has 84 atoms and repeats every 10.0 Å, with the crystal's lattice held. The vacancy is made by removing Ba²⁺, against a uniform background charge, so no polaron goes with it.", "The potential's own figures come from structures that the learned potential PET-MAD relaxed and DFT didn't. The potential was trained on r²SCAN, and has no notion of charge.", "Within one search, any second potential only recalculates the energies, with no atom moved, and its figures aren't given here.", "The search follows a limited number of forms and hops, and can miss a lower path.", "Fixed settings of the search for hops, unless a run says otherwise: BFGS relaxes the defect's forms to 0.015 eV/Å or for 150 steps, whichever comes first. Each hop is first relaxed halfway along, in up to 5 of the roomiest ways past the atoms in between. Only hops that may bear on a barrier, and a few more, get a band, by one of those ways. Another way gets one only if its middle lies below that band's top, so a lower way can be missed. A band starts with 5 to 9 images between its ends, and has springs of 1 eV/Å² and the improved tangent. FIRE moves it to 0.3 eV/Å or for 25 steps, and then, with its top image climbing and looser limits for the others, to 0.04 eV/Å or for 80 steps. A band that passes a resting place is split there. A top image that hasn't settled is then moved on its own, by BFGS. A hop is given up if its ends relax to other places, if over 0.12 eV/Å is left on its top image, or if an atom jumps over 2.2 Å between images. In a larger cell BFGS relaxes each form and saddle to 0.01 eV/Å or for 110 steps, with a saddle kept from moving along its unstable mode, or along its band if none is found. It counts as lost there if its fastest atom's distance to one of its 4 nearest neighbours changes by over 0.3 Å. Any band still running 120 minutes into the search is stopped, and so is any relaxation at 180 minutes.", "Fixed settings of the denser bands in PET-MAD: up to 12 hops that still have no saddle, and may decide the easiest path or the barrier that was asked for, get such bands from two starts, and keep the lower. Those have 7 to 35 images between their ends, whatever number the run has set, and springs of 5 eV/Å². FIRE moves them whole for up to 250 steps, and only then do their top images climb, by BFGS. They are given up 220 minutes into the search, and in this potential the search's other two limits on time are 180 minutes longer than usual.", "Fixed settings of DFT's correction of a hop: it takes up to 10 quasi-Newton steps, which start from the potential's force constants and move no atom over 0.2 Å. They end once the next is predicted to change the energy by under 0.02 eV, or 0.06 after the last that is allowed, and that change is added. A saddle whose first forces reach 0.15 eV/Å (rms) is also tested by a step off it, if any step is left.", "The values leave out spin–orbit coupling.", "The remaining notes are on the crystal's structure and ground state.", "The gap in r²SCAN is typically 20 to 30% too narrow, by our tests."], "caution": "Some of these results are doubtful; see the notes after them.", "structure": {"cell": {"a": 6.772, "c": 10.021}, "sites": [["Ba", "2a", 0, 0, 0], ["Hf", "2c", "1/3", "2/3", 0], ["Si", "6k", 0.4443, 0.0529, 0.25], ["O", "6k", 0.4202, 0.2827, 0.25], ["O", "12l", 0.0869, 0.4081, 0.1165]], "relaxed_in": "r²SCAN", "starting_structure": "a calculated one from the Materials Project"}, "values": {"barrier_eV": 1.64, "path_crosses_the_crystal": "along c", "hops_calculated_in_DFT": [{"between": "two Ba sites", "length_Å": 5.01, "direction": "along c", "saddle_above_the_lowest_form_eV": 1.64}], "neighbours_of_the_moving_ion": {"at_the_limiting_saddle": "9 O at 2.67 to 2.90 Å and 3 Si at 3.03 Å", "nearest_other_atom_there": "Si at 4.04 Å", "nearest_O_there_had_they_not_moved": "2.51 to 2.88 Å", "nearest_O_when_it_is_on_its_lattice_site": "6 at 2.78 Å"}, "by_the_learned_potential_alone": {"barrier_without_size_correction_eV": null, "energies_along_the_limiting_hop_without_size_correction_eV": [0.01, 0.2, 0.67, 1.27, 1.61, 1.7, 1.57, 1.22, 0.61, 0.17, 0.0], "limiting_hop_bows_by_Å": 0.0}}, "ground_state": {"method": "r²SCAN", "program": "dft", "energy_above_hull_meV_per_atom": 0, "magnetic_order": "none"}, "notes_on_the_results": {"notes": ["The barrier isn't corrected for the strain between the defect and its periodic copies, which is often worth 0.1 eV. The potential's correction, from a cell of 252 atoms (15.4 Å), wasn't applied, since its energies shift there against each other by up to 0.33 eV, which is more than strain would explain, so the cell's size may matter more than usual. With the larger cell's energies, the potential's own barrier would go from 1.70 to 1.37 eV. No elastic band was run there, and its forms and saddles were only relaxed again, so one of them may have turned into another. By a sum over point charges, the charge's interaction with its copies makes the barrier too high by about 2.6 eV divided by the static permittivity, which wasn't calculated.", "On the potential's vacancy and saddle, r²SCAN found forces of 0.20 eV/Å (rms). Relaxing them in r²SCAN moved atoms by up to 0.04 Å. That took 1 step for the vacancy and 1 step for the saddle.", "Of 2 candidate hops, the potential has a finished band for each. With no correction for the cell's size, it has the limiting hop's top at 1.70 eV. The lowest hop that this calculation left to the potential is one of 6.77 Å along a, with its top at 2.97 eV.", "Joining hops into one network in all three directions takes 2.97 eV, by a calculation that rests partly on structures which only the potential relaxed. The search tries no hop longer than 7.5 Å, and the 2.97 eV hop is nearly that long, so it may have missed a lower path.", "The potential's own barrier has no value, since the top of a hop that may decide the barrier changes from 1.70 to 1.37 eV between supercells of 84 and 252 atoms. Taken as they stand, its energies give 1.70 eV in this supercell."]}, "run_times": {"this_property": ["The learned potential PET-MAD, relaxations and nudged elastic bands for a vacancy's hops, then single points of the smaller cell in PET-OMat (83 atoms, at least 2 paths, minima and saddles relaxed again with 251 atoms): 12 min on 16 vCPUs (AMD EPYC).", "The learned potential PET-MAD, finite-difference Hessian to precondition DFT's steps, 2 runs (83 atoms): 97 s to 1.7 min each on 4 vCPUs (AMD EPYC).", "r²SCAN single point, 5 runs (83 atoms, 1 k-point, charged cell): 23 to 30 s each on 4 vCPUs (AMD EPYC), summing to 2.3 min.", "Together these used 3.7 vCPU-hours."]}}